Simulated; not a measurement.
{"formula": "BaCa2MoO6", "space_group": "R-3", "property": "spin–orbit splittings at the band edges", "method": {"name": "r²SCAN with spin–orbit coupling", "program": "dft", "known_error": "In our tests on 11 semiconductors with no atom heavier than tellurium, r²SCAN's split-off energies were typically 5% under the measured ones (in Carrier and Wei, arXiv:cond-mat/0403409), while its gaps are usually too narrow, and its spin splittings have had only one test against measurement (Sakano et al., arXiv:1205.3005)."}, "notes": ["The bands, and so the gap, were made self-consistent with spin–orbit coupling, with no atom moved.", "The crystal has an inversion, which with time reversal keeps every level twofold, so no band's spins are split.", "Coordinates of k are in the reciprocal axes of the conventional cell.", "The remaining notes are on the crystal's structure and ground state.", "The gap in r²SCAN is typically 20 to 30% too narrow, by our tests."], "structure": {"cell": {"a": 5.609, "c": 18.246}, "sites": [["Ba", "3a", 0, 0, 0], ["Ca", "6c", 0, 0, 0.191], ["Mo", "3b", 0, 0, 0.5], ["O", "18f", 0.0267, 0.4045, 0.2254]], "relaxed_in": "r²SCAN", "starting_structure": "a calculated one from the Alexandria database"}, "values": {"r²SCAN_gap_without_the_coupling_eV": 2.99, "r²SCAN_gap_with_the_coupling_eV": 2.99, "valence_top_at": "near k = (0.38, 0.06, 0.19)", "conduction_bottom_at": "zone-boundary point k = (0, 0.5, 1)", "valence_spin_splitting_meV": 0, "valence_spin_splitting_coefficient_α_eV_Å": 0, "conduction_spin_splitting_meV": 0, "conduction_spin_splitting_coefficient_α_eV_Å": 0}, "ground_state": {"method": "r²SCAN", "program": "dft", "energy_above_hull_meV_per_atom": 118, "magnetic_order": "none"}, "notes_on_the_results": {"notes": ["Without the coupling, neither edge is a threefold level that lies clear of the other bands, so no split-off energy is given."]}, "run_times": {"this_property": ["r²SCAN+SOC single point with band energies (10 atoms, 4×4×4 k-mesh, with a search for the band edges over many further k-points): 8 s on 16 vCPUs (AMD EPYC)."]}}